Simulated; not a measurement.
{"formula": "Ca8Rh2Ge", "space_group": "Cm", "property": "Bader charges", "method": {"name": "r²SCAN, with Bader's analysis of the density", "program": "our DFT code", "known_error": "In our tests on over 100 crystals, our DFT code's and VASP's mean charges of an element differed by 0.01 e in the median, and by about 0.3 e at most, in perchlorates, where our DFT code's match a calculation with all the electrons."}, "notes": ["Sites are numbered by element in the order of the structure's list, and are given only where an element's atoms differ by 0.05 e or more.", "A Bader charge is not an oxidation state: in a salt it's usually smaller, and in an alloy it also counts how the atoms share the space.", "Our own script averages the atoms' charges, and gives any maximum of the density on a bond between two like atoms of a non-metal or metalloid to those atoms.", "Electrons between the atoms, as in an electride, count as an atom's unless the density has a maximum there."], "structure": {"cell": {"a": 8.831, "b": 13.181, "c": 5.837, "beta": 106.17}, "sites": [["Ca", "2a", 0, 0, 0], ["Ca", "2a", 0.265, 0, 0.606], ["Ca", "4b", 0.127, 0.2716, 0.7981], ["Ca", "4b", 0.3329, 0.3647, 0.3728], ["Ca", "4b", 0.432, 0.1348, 0.198], ["Rh", "4b", 0.1371, 0.1855, 0.3049], ["Ge", "2a", 0.6282, 0, 0.9286]], "relaxed_in": "r²SCAN", "starting_structure": "a calculated one from the Alexandria database"}, "values": {"mean_charges_e": {"Ca": 1.16, "Rh": -3.32, "Ge": -2.61}, "charges_of_unlike_sites_e": {"Ca1": 1.18, "Ca2": 1.17, "Ca3": 1.22, "Ca4": 1.11, "Ca5": 1.12}, "mean_basin_volumes_Å3": {"Ca": 18.8, "Rh": 59.3, "Ge": 56.9}}, "ground_state": {"method": "r²SCAN", "program": "our DFT code", "energy_above_hull_meV_per_atom": 107, "magnetic_order": "none"}, "run_times": {"this_property": ["Our DFT code, r²SCAN single point with Bader charges (11 atoms, 324 k-points): 25 s on 16 vCPUs (Intel Xeon)."]}}